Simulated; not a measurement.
{"formula": "LaRh3Si2", "space_group": "Imma", "property": "dilute substitutional solute", "of": {"solute": "Ga"}, "method": {"name": "r²SCAN supercell, relaxed in a fixed cell and corrected for its strain", "program": "our DFT code", "known_error": "In pure non-magnetic metals, plain r²SCAN missed 22 measured heats of solution by 0.13 eV on average and up to 0.5, 32 changes of volume by 0.6 Å³ and up to 3.8, with transition metals' the worst, and 18 bindings with a vacancy by 0.07 eV and up to 0.2, and all three heats at saturation were 0.3 to 0.7 eV too high; no compound was checked."}, "notes": ["One atom of Ga took the place of one of Si or La or Rh in a supercell of 60 atoms that repeats every 9.8 Å, and the atoms were relaxed in the fixed cell. Each of four unlike sites was calculated.", "An element's sites are numbered in the order in which the structure lists them."], "structure": {"cell": {"a": 7.143, "b": 9.804, "c": 5.628}, "sites": [["La", "4e", 0, 0.25, 0.7096], ["Rh", "4c", 0.25, 0.25, 0.25], ["Rh", "8f", 0.2837, 0, 0], ["Si", "8h", 0, 0.0776, 0.1975]], "relaxed_in": "r²SCAN", "starting_structure": "a calculated one from the Materials Project"}, "values": {"replaces": "Si", "heat_of_solution_from_its_element_eV": -1.58, "chemical_potential_of_the_replaced_atom_for_that_heat_from_its_element_eV": -2.19, "heat_of_solution_at_saturation_eV": -0.12, "change_of_volume_Å3_per_solute_atom": 3.0}, "ground_state": {"method": "r²SCAN", "program": "our DFT code", "energy_above_hull_meV_per_atom": 0, "magnetic_order": "none"}, "notes_on_the_results": {"notes": ["Its heat of solution on Si is −1.58 eV, counted from α-Ga (space group Cmce), so dissolving it gives off heat. That is for the growth of the host that favours the solute most, with a chemical potential, counted from the element at 0 K, of −2.19 eV for Si, in equilibrium with solid LaRh₂ from the Materials Project and solid La₂Rh₁₂Si₇ from Alexandria. The heat would be 0.45 eV on La, 1.19 eV on Rh1 and 1.53 eV on Rh2, in the growth that favours each. So those differences needn't be site preferences. The Ga prefers the site of Si to that of La by 2.24 eV where the host is grown poorest in Si, the site of Si to that of La by 0.53 eV where it is poorest in La, and the site of Si to that of Rh1 by 1.94 eV where it is poorest in Rh. At saturation the heat on Si is −0.12 eV, with chemical potentials, counted from the elements at 0 K, of −0.72 eV for Ga and −1.46 eV for Si, in equilibrium with solid LaRh₃Ga₂ from the Materials Project. With little or no cost even then, it may dissolve far beyond the dilute limit, or form a compound that isn't listed.", "With the Ga on Si, relaxing moves the nearest atoms: 6 Rh by 0.08 Å outwards on average; 1 Si by 0.02 Å inwards. The Ga ends 0.08 Å off the site, and as nearest neighbours has 6 Rh at 2.50 to 2.55 Å and 1 Si at 2.72 Å. By the cell's stress and the host's bulk modulus, each atom of Ga would swell the crystal by 3.0 Å³, or 18% of a mean atom's volume. This state has no moments, and no run started with one on the solute.", "On La the Ga would change the volume by −5.4 Å³, ends 0.81 Å off the site, and has 6 Rh at 2.55 to 2.79 Å and 2 Si at 2.76 Å. On Rh1 it would change the volume by +3.2 Å³, and has 4 Si at 2.57 Å and 4 Rh at 2.73 Å. On Rh2 it would change the volume by +3.4 Å³, and has 4 Si at 2.52 to 2.61 Å and 4 Rh at 2.73 to 2.78 Å.", "No site between the atoms was calculated. Each cell was relaxed again after the Ga had been pushed 0.3 Å off its place, so that no symmetry could hold it. That gained no more than 0.02 eV. A lower form may still have been missed. Zero-point motion and the entropy of vibrations are left out.", "The remaining notes are on the crystal's structure and ground state.", "An estimate puts this formula's other structure higher. It rests on a stored DFT result in ABINIT's r²SCAN, shifted by a fit to the scale of our DFT code's r²SCAN. Only the shift depends on a structure that a learned potential relaxed."]}, "run_times": {"this_property": ["Choice of a supercell: 3 s on 16 vCPUs (AMD EPYC).", "Our DFT code, r²SCAN single point, 11 runs: from 17 s (12 atoms, 800 k-points) to 4.9 min (60 atoms, 160 k-points) on 16 vCPUs (AMD EPYC), summing to 20 min.", "Our DFT code, r²SCAN relaxation in a fixed cell, 12 runs (60 atoms, 18 k-points): from 33 s to 83 s (both of those: 6 steps) on 16 vCPUs (AMD EPYC), summing to 11 min.", "Together these used 8.2 vCPU-hours.", "Its runs, timed or not, include those on the perfect crystal, but not any shared ones behind its elements' energies and its competing phases."]}}